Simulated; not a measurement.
{"material": "amorphous SiO₂/largely crystalline HfO₂ with an oxide layer of 50% Dy and 50% La", "family": "dipole layers between amorphous silica and largely crystalline hafnia", "design": {"dopant": "La", "codopant": "Dy", "share": 50}, "added_cations_1e14_per_cm2": {"Dy": 3.63, "La": 3.63}, "method": "Learned potentials made this structure. NEP89 quenched the two films, and PET-MAD relaxed them, and then, with every mass set to 25 u, melted the middle of the stack at 5000 K, held it at 3200 K for 4.5 ps, cooled it to 1400 K in 9 ps and then to 100 K, and relaxed it. r²SCAN in our DFT code at 500 eV (PAW, Γ point, dipole correction) then relaxed it for up to 12 steps, towards 0.12 eV/Å. Atoms tagged 0 stayed where the potentials put them, and those tagged 2 moved as one body. The undoped stacks' and crystalline oxides' values were calculated beforehand in our DFT code, with the same PAW files. A threshold shift is the vacuum step of a blank, which is the same stack with a layer of HfO₂, less this stack's. The learned potential is poor for open 4f shells, so it melted Y in place of Dy, and only the DFT relaxation tells the two apart. There Dy is trivalent, with its 4f electrons held in the core, so their levels are left out of the gap.", "check_against_measurements": "This method missed its check: for six elements, differences between mean shifts were 0.32 V off, where 0.25 was allowed and predicting no change gives 0.44. That supports a large change's direction, and not its size. The other quantities are unchecked. Measured with Dy alone, in other stacks: about −0.25 V from a 1 nm cap, of which an unknown share reached the interface (Van Elshocht et al., Journal of Vacuum Science and Technology B 27, 209, 2009).", "limits": "There is no silicon channel, gate metal or fixed charge, and the layer was put at the interface by hand. The potentials have no explicit long-range electrostatics. PET-MAD's energies favour large dipoles more than r²SCAN's do, so it probably exaggerates differences between layers. The slab's free faces can set its gap. The melt's height is fixed by an assumed volume for each oxide, which the added thickness mostly repeats.", "note": "This is one small glass. Its step scatters from glass to glass by 0.6 to 1.2 V, depending on the layer, so only the mean of many is a prediction. A state's shares are as our DFT code divides it among the atoms, and another division would give other shares.", "caution": "Some of these results are doubtful; see the notes after them.", "zero_of_the_shifts": "The blank only adds HfO₂ to HfO₂, which should shift nothing, yet its vacuum step lies 0.26 ± 0.05 V from that of the stack with no layer, for an unknown cause. So the zero of these shifts is unsure by about that much, and those from the blank were mostly more negative than the measured ones.", "threshold_shift_of_all_cells_V": {"mean": -0.479, "standard_error": 0.073, "cells": 128, "mean_from_the_stack_with_no_layer": -0.215}, "r2SCAN": {"vacuum_step_hafnia_less_silica_eV": -1.828, "slab_gap_eV": 4.301, "highest_filled_state_shares": {"O": 0.95, "Si": 0.02, "Hf": 0.0, "Dy": 0.02, "La": 0.02}, "lowest_empty_state_shares": {"O": 0.46, "Si": 0.01, "Hf": 0.27, "Dy": 0.03, "La": 0.22}, "threshold_shift_V": 0.445, "largest_force_left_eV_per_angstrom": 0.068, "dopants": {"Dy": {"effective_coordination_number": 4.93, "oxygen_bond_angstrom": 2.223, "share_of_its_oxygens_on_Si": 0.76, "share_of_its_oxygens_on_Hf": 0.24}, "La": {"effective_coordination_number": 5.57, "oxygen_bond_angstrom": 2.431, "share_of_its_oxygens_on_Si": 0.58, "share_of_its_oxygens_on_Hf": 0.5}}, "Si_O_Si_bridges": 38, "oxygens_on_one_Si": 20, "O_O_bonds": 0}, "structure_from_the_learned_potentials": {"cell_angstrom": [10.5, 10.5, 30.0], "elements": "O O O O O O O O Si O Si O O O Si O Si O O Si O Si O O Si Si Si O O O Si O O O Si O Si O O O Si O O O O O O O O Si Si Si Si O Si O O O O Si O O Si O Si O Si O O O Si Si Hf O O Hf Hf O O O O Hf O O O O O Hf O Hf O O O O Hf O O Hf O Hf O Hf O O O O O O Hf O O O O Hf Hf Hf O Hf O O Hf O O O Hf O Hf O O O Hf Hf O O Hf O Hf O O O Hf O Hf O Dy O O O La Dy O Dy La Dy O O O La O La O O O O", "tags": "00101010110110110010100000011110010101010110100010100010111100111010101121212222121221211112112121121212221122221211212211212212212211211112121111111111111111111111", "positions_angstrom": [[5.346, 7.885, 5.781], [6.791, 5.822, 6.182], [4.103, 0.949, 12.409], [0.037, 2.566, 6.997], [6.326, 6.09, 13.229], [3.437, 4.273, 8.416], [9.08, 5.822, 13.416], [1.665, 0.792, 6.029], [2.596, 7.198, 10.738], [1.675, 1.118, 14.701], [1.586, 2.216, 6.791], [7.309, 4.985, 10.173], [2.31, 7.788, 12.228], [2.336, 8.826, 7.527], [6.975, 10.218, 9.594], [1.605, 3.299, 10.108], [7.77, 0.373, 6.63], [4.191, 5.452, 6.158], [9.6, 0.511, 14.66], [1.474, 7.513, 8.004], [4.125, 2.511, 10.208], [8.383, 5.905, 6.451], [7.542, 0.557, 8.225], [5.347, 9.317, 7.978], [9.937, 8.491, 6.241], [5.214, 8.133, 9.092], [2.143, 9.734, 6.166], [8.378, 3.551, 12.499], [7.538, 7.574, 14.823], [4.058, 7.772, 10.232], [1.896, 7.977, 13.774], [5.153, 6.782, 8.177], [8.458, 3.424, 8.316], [6.291, 2.145, 11.624], [2.932, 2.97, 9.231], [1.086, 6.782, 14.508], [5.375, 6.476, 6.58], [10.041, 3.543, 14.551], [8.534, 5.994, 8.076], [2.242, 5.611, 10.849], [9.028, 3.075, 6.818], [9.907, 6.196, 19.973], [10.051, 4.955, 9.905], [8.937, 9.77, 6.331], [0.466, 4.363, 12.264], [9.098, 7.178, 5.704], [3.725, 9.862, 5.725], [1.899, 6.135, 7.224], [8.113, 10.483, 10.677], [8.52, 4.809, 9.187], [5.668, 4.358, 15.12], [2.922, 4.879, 6.985], [5.168, 9.394, 6.349], [10.449, 7.977, 7.696], [0.599, 6.462, 16.048], [0.84, 8.941, 5.462], [6.647, 8.568, 9.755], [0.17, 0.858, 12.375], [8.798, 8.016, 18.713], [0.544, 0.359, 13.809], [6.382, 10.398, 5.916], [2.355, 1.893, 8.177], [0.912, 4.607, 10.735], [5.494, 0.282, 10.082], [9.069, 0.524, 16.224], [8.192, 1.866, 6.122], [4.944, 1.394, 11.119], [2.261, 3.598, 6.193], [1.538, 7.613, 9.606], [8.988, 4.465, 5.967], [9.656, 4.285, 13.197], [7.686, 6.138, 14.115], [3.963, 2.519, 24.113], [8.029, 1.743, 16.416], [2.674, 4.272, 24.483], [8.072, 7.688, 16.905], [1.297, 4.27, 23.013], [0.175, 9.521, 22.716], [7.955, 6.014, 22.522], [7.949, 9.516, 22.522], [1.506, 0.762, 20.888], [3.959, 9.519, 24.113], [10.479, 0.758, 17.105], [5.428, 6.02, 22.715], [5.114, 7.769, 24.534], [3.765, 4.125, 19.852], [2.701, 9.519, 22.53], [7.927, 5.818, 20.24], [1.716, 5.946, 18.943], [0.251, 4.435, 19.302], [2.965, 2.736, 16.315], [7.919, 7.768, 24.474], [6.771, 0.725, 20.948], [10.027, 9.476, 20.15], [1.296, 7.772, 23.015], [1.627, 7.812, 20.776], [2.668, 0.769, 24.484], [5.419, 8.021, 18.99], [4.448, 6.303, 18.841], [3.965, 6.019, 24.111], [6.685, 9.68, 18.795], [6.548, 4.27, 23.008], [4.024, 9.332, 18.395], [10.36, 7.772, 24.538], [5.115, 4.269, 24.535], [2.671, 7.772, 24.486], [9.114, 3.9, 20.304], [1.459, 4.24, 20.954], [9.208, 9.519, 24.106], [2.705, 6.023, 22.529], [0.177, 2.521, 22.717], [5.424, 9.521, 22.718], [1.323, 2.56, 18.936], [9.21, 2.52, 24.106], [8.015, 9.62, 20.286], [0.251, 0.712, 19.234], [5.111, 0.77, 24.537], [2.773, 2.557, 20.446], [7.918, 0.772, 24.471], [10.358, 0.77, 24.535], [7.761, 3.753, 17.205], [7.287, 4.881, 15.227], [7.921, 4.272, 24.483], [7.528, 5.534, 18.263], [6.541, 0.771, 23.005], [7.952, 2.528, 22.522], [2.973, 9.648, 20.298], [0.18, 6.022, 22.722], [10.362, 4.268, 24.536], [1.006, 7.734, 17.051], [1.294, 0.77, 23.013], [9.209, 6.018, 24.108], [1.564, 9.668, 18.764], [9.724, 3.698, 17.641], [6.544, 7.771, 23.004], [6.935, 7.691, 20.64], [3.095, 6.122, 20.396], [3.911, 0.983, 19.884], [4.674, 5.605, 15.435], [2.703, 2.517, 22.531], [0.345, 7.815, 19.137], [5.425, 2.521, 22.717], [7.629, 2.533, 20.443], [6.682, 4.343, 20.916], [6.364, 4.26, 11.851], [8.437, 9.587, 16.499], [5.23, 3.495, 13.85], [3.223, 8.271, 14.678], [2.386, 9.743, 16.506], [0.779, 2.896, 16.137], [1.353, 5.079, 16.444], [3.858, 1.722, 14.426], [8.384, 1.191, 12.423], [5.272, 7.602, 14.937], [9.491, 6.395, 16.242], [0.957, 9.285, 13.993], [6.026, 7.72, 16.987], [5.497, 0.898, 17.846], [4.459, 0.188, 15.85], [3.558, 4.668, 17.403], [5.705, 3.44, 16.461], [6.815, 2.755, 18.644], [4.145, 8.01, 20.649], [8.872, 1.094, 19.622]]}, "structure_after_r2SCAN": {"cell_angstrom": [10.5, 10.5, 30.0], "elements": "O O O O O O O O Si O Si O O O Si O Si O O Si O Si O O Si Si Si O O O Si O O O Si O Si O O O Si O O O O O O O O Si Si Si Si O Si O O O O Si O O Si O Si O Si O O O Si Si Hf O O Hf Hf O O O O Hf O O O O O Hf O Hf O O O O Hf O O Hf O Hf O Hf O O O O O O Hf O O O O Hf Hf Hf O Hf O O Hf O O O Hf O Hf O O O Hf Hf O O Hf O Hf O O O Hf O Hf O Dy O O O La Dy O Dy La Dy O O O La O La O O O O", "tags": "00101010110110110010100000011110010101010110100010100010111100111010101121212222121221211112112121121212221122221211212211212212212211211112121111111111111111111111", "positions_angstrom": [[5.346, 7.885, 5.781], [6.791, 5.822, 6.182], [4.306, 1.126, 12.47], [0.037, 2.566, 6.997], [6.507, 6.413, 13.207], [3.437, 4.273, 8.416], [9.264, 6.093, 13.346], [1.665, 0.792, 6.029], [2.59, 7.274, 10.748], [1.904, 1.433, 14.694], [1.586, 2.216, 6.791], [7.315, 5.004, 10.164], [2.337, 7.96, 12.205], [2.336, 8.826, 7.527], [7.004, 10.215, 9.6], [1.629, 3.344, 10.126], [7.77, 0.373, 6.63], [4.191, 5.452, 6.158], [9.826, 0.933, 14.58], [1.474, 7.513, 8.004], [4.135, 2.507, 10.188], [8.383, 5.905, 6.451], [7.542, 0.557, 8.225], [5.347, 9.317, 7.978], [9.937, 8.491, 6.241], [5.214, 8.133, 9.092], [2.143, 9.734, 6.166], [8.466, 3.752, 12.675], [7.795, 7.932, 14.739], [4.065, 7.798, 10.233], [2.064, 8.243, 13.768], [5.153, 6.782, 8.177], [8.458, 3.424, 8.316], [6.432, 2.322, 11.554], [2.932, 2.97, 9.231], [1.285, 7.043, 14.52], [5.375, 6.476, 6.58], [10.191, 3.949, 14.71], [8.534, 5.994, 8.076], [2.23, 5.691, 10.892], [9.028, 3.075, 6.818], [10.18, 6.645, 19.926], [10.043, 4.936, 9.934], [8.937, 9.77, 6.331], [0.53, 4.393, 12.291], [9.098, 7.178, 5.704], [3.725, 9.862, 5.725], [1.899, 6.135, 7.224], [8.179, 10.449, 10.663], [8.52, 4.809, 9.187], [5.873, 4.729, 15.158], [2.922, 4.879, 6.985], [5.168, 9.394, 6.349], [10.449, 7.977, 7.696], [0.808, 6.782, 16.067], [0.84, 8.941, 5.462], [6.642, 8.573, 9.763], [0.482, 1.051, 12.312], [9.118, 8.482, 18.593], [0.782, 0.656, 13.801], [6.382, 10.398, 5.916], [2.355, 1.893, 8.177], [0.933, 4.652, 10.749], [5.582, 0.344, 10.133], [9.284, 0.929, 16.149], [8.192, 1.866, 6.122], [5.076, 1.522, 11.118], [2.261, 3.598, 6.193], [1.535, 7.645, 9.602], [8.988, 4.465, 5.967], [9.771, 4.52, 13.29], [7.891, 6.484, 14.052], [4.277, 2.958, 24.088], [8.246, 2.138, 16.388], [2.988, 4.712, 24.458], [8.324, 8.094, 16.83], [1.611, 4.71, 22.988], [0.489, 9.961, 22.691], [8.269, 6.454, 22.497], [8.263, 9.955, 22.496], [1.79, 1.196, 20.856], [4.273, 9.958, 24.088], [10.677, 1.135, 17.07], [5.742, 6.459, 22.69], [5.427, 8.208, 24.509], [4.048, 4.564, 19.86], [3.015, 9.959, 22.505], [8.207, 6.232, 20.218], [2.001, 6.378, 18.946], [0.528, 4.867, 19.29], [3.213, 3.106, 16.291], [8.233, 8.207, 24.449], [7.066, 1.165, 20.922], [10.31, 9.894, 20.125], [1.61, 8.211, 22.989], [1.931, 8.265, 20.746], [2.982, 1.209, 24.459], [5.703, 8.448, 18.941], [4.698, 6.748, 18.79], [4.279, 6.458, 24.086], [6.976, 10.106, 18.754], [6.862, 4.71, 22.983], [4.303, 9.752, 18.365], [10.674, 8.211, 24.513], [5.429, 4.709, 24.51], [2.985, 8.212, 24.461], [9.404, 4.365, 20.328], [1.725, 4.644, 20.93], [9.522, 9.958, 24.08], [3.019, 6.462, 22.504], [0.491, 2.961, 22.692], [5.738, 9.961, 22.693], [1.618, 2.983, 18.88], [9.524, 2.96, 24.081], [8.302, 10.068, 20.255], [0.539, 1.128, 19.196], [5.425, 1.21, 24.512], [3.055, 2.985, 20.421], [8.232, 1.211, 24.445], [10.672, 1.21, 24.509], [8.058, 4.177, 17.157], [7.486, 5.261, 15.207], [8.235, 4.712, 24.458], [7.799, 5.954, 18.255], [6.855, 1.21, 22.98], [8.266, 2.968, 22.497], [3.265, 10.074, 20.256], [0.494, 6.462, 22.696], [10.676, 4.708, 24.511], [1.236, 8.087, 17.014], [1.608, 1.21, 22.987], [9.523, 6.458, 24.083], [1.843, 10.088, 18.712], [9.968, 4.049, 17.692], [6.858, 8.21, 22.979], [7.248, 8.129, 20.601], [3.389, 6.583, 20.368], [4.191, 1.42, 19.848], [4.889, 5.988, 15.447], [3.017, 2.956, 22.506], [0.616, 8.241, 19.092], [5.739, 2.961, 22.692], [7.928, 2.971, 20.412], [6.961, 4.769, 20.894], [6.509, 4.433, 11.96], [8.638, 9.99, 16.363], [5.411, 3.827, 13.919], [3.428, 8.551, 14.61], [2.657, 10.077, 16.448], [1.026, 3.23, 16.197], [1.548, 5.419, 16.545], [4.064, 2.064, 14.41], [8.729, 1.416, 12.12], [5.514, 7.955, 14.867], [9.701, 6.721, 16.23], [1.155, 9.574, 14.051], [6.286, 8.128, 16.926], [5.793, 1.326, 17.776], [4.7, 0.551, 15.811], [3.789, 5.042, 17.423], [5.935, 3.848, 16.515], [7.138, 3.17, 18.614], [4.462, 8.457, 20.625], [9.186, 1.529, 19.642]]}, "notes_on_the_results": {"known_limit": "Where our DFT code holds a lanthanide's 4f shell in the core, it uses pslibrary's PAW files with an added f projector. That projector was set by agreement with VASP, so a repeat in VASP isn't wholly independent. "}, "run_times": ["melt and quench of 2 cells with the learned potential PET-MAD, 64 runs (164 atoms): 2,774 to 5,912 s each on 4 vCPUs (AMD EPYC, Intel Xeon).", "r²SCAN relaxation in our DFT code, 128 runs (164 atoms): 111 to 2,070 s each on 16 vCPUs (AMD EPYC, Intel Xeon).", "HSE06 single point in our DFT code, 4 runs (164 atoms): 469 to 1,177 s each on 16 vCPUs (AMD EPYC, Intel Xeon)."]}